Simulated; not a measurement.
{"formula": "KI", "space_group": "Fm-3m", "property": "the elastic constants, and the bulk, shear and Young's moduli", "method": {"name": "small strains, starting from the crystal as relaxed in vdW-DF-cx", "program": "VASP 6.6.1", "run_in": "vdW-DF-cx", "as_run": ["VASP strained the relaxed crystal, in vdW-DF-cx."], "in_general": "The cell is strained slightly along each independent direction, its atoms are relaxed, and the elastic constants are read from the stresses, in the ground state's own method and magnetic order. The moduli are Hill's means for a dense polycrystal at 0 K. They say how a perfect crystal gives at first, and nothing of when it yields or breaks. Our DFT code, VASP or ABINIT gives the forces and stresses, and our own scripts fit the constants to them. Outside our DFT code they also relax the atoms, and they correct VASP's stress for its cutoff."}, "notes": ["VASP strained the relaxed crystal, in vdW-DF-cx."], "caution": "Some of these results are doubtful; see the notes after them.", "values": {"bulk_modulus_in_GPa": 11, "shear_modulus_in_GPa": 6, "Young's_modulus_in_GPa": 16}, "structure": {"cell": {"a": 7.056}, "sites": [["K", "4a", 0, 0, 0], ["I", "4b", 0.5, 0.5, 0.5]], "relaxed_in": "vdW-DF-cx", "starting_structure": "a measured one from the Crystallography Open Database"}, "notes_on_the_results": {"notes": ["Elastic constants in GPa (atoms relaxed under strains of about 1%): C₁₁ = 29.8, C₁₂ = 2.1, C₄₄ = 3.4.", "A polycrystal, by Hill's mean: bulk modulus 11.4 GPa, shear modulus 6.2 GPa, Young's modulus 15.8 GPa, Poisson's ratio 0.27. The crystal is so anisotropic that the mean is only a rough guide, since Reuss's and Voigt's bounds put the shear modulus between 4.9 and 7.6 GPa."]}, "run_times": {"this_calculation": ["The learned potential PET-OMat, finite-difference Hessian to precondition DFT's relaxation, 2 runs (2 atoms): 1 s each on 4 vCPUs (AMD EPYC).", "VASP, vdW-DF-cx relaxation in a fixed cell for the elastic constants, 2 runs (2 atoms, 6×6×6 k-mesh, 1 step): 16 to 17 s each on 16 vCPUs (AMD EPYC).", "Together these used 8.9 vCPU-minutes."]}}